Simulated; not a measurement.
{"material": "monolayer WSSe (S side down) on 1T-TaSe₂", "family": "contacts to monolayer semiconductors", "design": {"channel": "S-down-WSSe", "contact": "1T-TaSe2", "face": null}, "system": "monolayer WSSe (S side down) on 1T-TaSe₂", "channel": "WSSe (S side down)", "contact": "1T-TaSe₂", "contact_structure": "1T", "contact_face": "(0001)", "method": "One unstrained sheet on a slab of the contact, relaxed in r²SCAN+rVV10 by our DFT code, with 0.1 eV of Gaussian smearing, from a structure that the learned potential PET-MAD had chosen and relaxed. The Fermi level and the electrostatic potential are from r²SCAN+rVV10 single points in our DFT code. The work of separation is from r²SCAN+rVV10 single points on the whole and its two parts, in our DFT code. The free sheet's HSE06 band edges, from our DFT code, with corrections for spin–orbit coupling and the k-mesh from r²SCAN+rVV10 in VASP 6.6.1 (our patched build), are placed by the electrostatic potential at the sheet's innermost atoms. The values are the cells' weighted mean. The contact's top face has distorted and its underside hasn't, so the change in the vacuum level is counted from that top face, with the sheet removed and the contact's atoms left in place. That face's work function is from a single point on each bare slab, in r²SCAN+rVV10 in our DFT code, and wasn't checked against experiment.", "check_against_measurements": {"summary": "Against published spectra of 18 monolayers on clean conductors (such as those of Bruix et al.), hole barriers were 0.20 eV off (root mean square, and 0.64 at worst), and the change from one channel to another 0.13 eV off, while three monolayer transistors' electron barriers (Xing et al. and Liu et al.) were 0.16 to 0.63 eV under the calculated ones. The change from one contact to another is much less sure: in those spectra it was 0.23 eV off, no better than predicting no change (0.20), and in devices, mostly of thicker flakes that were calculated as one sheet, it was 0.34 eV off against 0.42, a gain that rests on one laboratory's series, with only 5 of 14 large calculated changes measured at half their size or more. One more measured contact gave no result, as its relaxation didn't settle. A later comparison, with one spectrum each of MoSSe, WSSe, PtTe₂, phosphorene, arsenene and PbI₂ (such as that of Sakano et al.), was worse: their hole barriers were 0.38 eV off (0.73 for phosphorene), and a change of channel 0.41 eV, against 0.73 for predicting none. Beyond those, only the dichalcogenides of Mo and W, PtSe₂, InSe and GaSe were compared. The other properties, the metallic compounds and most of the other contacts weren't.", "properties": {"electron barrier": {"bar": "missed, with an error of 0.23 eV in a change of contact in spectra, against 0.20 for predicting no change, though it met the bar in devices and, over all the spectra, for a change of channel", "least_change_taken_as_resolved": "0.45 eV"}, "hole barrier": {"bar": "missed, with an error of 0.23 eV in a change of contact in spectra, against 0.20 for predicting no change, though it met the bar in devices and, over all the spectra, for a change of channel", "least_change_taken_as_resolved": "0.45 eV"}}, "failed": {"a barrier's change between two contacts, against spectra": "an error in a change of 0.23 eV, against a bar of 0.40 and 0.20 for predicting no change, though it beat that against devices"}}, "limits": "This is an ideal, clean and static contact to an undoped sheet, unlike a metal that is evaporated straight onto one. The free sheet's edges are moved rigidly, which leaves out the contact's screening of the gap and the mixing of their states. Barriers read from transistors can be far lower. Only pure Fe, Co and Ni have spin, and no charge density wave is looked for, though a contact's free top layer can relax into one. The sheet can shift one thin slab's work function by up to about 0.3 eV.", "notes": ["its edges are moved with the potential at its middle, so once carriers enter a band that lies on one side, the barriers can be off by about 0.3 eV"], "definitions": "The electron barrier is the sheet's conduction edge less the Fermi level, and the hole barrier the Fermi level less its valence edge. The spacing is between the two facing planes of atoms. The work of separation parts the two without letting either relax.", "free_sheet": {"structure": "Janus 2H", "lattice_A": [3.233, 3.233], "ionisation_energy_eV": 5.964, "electron_affinity_eV": 4.034}, "values": {"electron_barrier_eV": 0.951, "hole_barrier_eV": 0.979, "work_function_of_slab_underside_eV": 4.827, "work_function_of_bare_top_face_eV": 5.04, "vacuum_level_change_on_adding_sheet_eV": -0.76, "rigid_work_of_separation_J_per_m2": 0.294, "spacing_between_outer_planes_A": 3.357}, "cells": [{"contact_thickness": "2 layers", "contact_strains": [0.0106, 0.0106], "area_A2": 171.99, "weight": 0.766, "values": {"electron_barrier_eV": 0.925, "hole_barrier_eV": 1.005, "work_function_of_slab_underside_eV": 4.825, "work_function_of_bare_top_face_eV": 5.019, "vacuum_level_change_on_adding_sheet_eV": -0.765, "rigid_work_of_separation_J_per_m2": 0.292, "spacing_between_outer_planes_A": 3.353}, "largest_force_eV_per_A": 0.089, "structure_from_learned_potential": {"cell_A": [[-1.616, -13.999, 0.0], [11.315, -8.4, 0.0], [0.0, 0.0, 30.252]], "symbols": ["W", "S", "Se", "W", "S", "Se", "W", "S", "Se", "W", "S", "Se", "W", "S", "Se", "W", "S", "Se", "W", "S", "Se", "W", "S", "Se", "W", "S", "Se", "W", "S", "Se", "W", "S", "Se", "W", "S", "Se", "W", "S", "Se", "W", "S", "Se", "W", "S", "Se", "W", "S", "Se", "W", "S", "Se", "W", "S", "Se", "W", "S", "Se", "Se", "Se", "Se", "Se", "Se", "Se", "Se", "Se", "Se", "Se", "Se", "Se", "Se", "Se", "Se", "Se", "Ta", "Ta", "Ta", "Ta", "Ta", "Ta", "Ta", "Ta", "Ta", "Ta", "Ta", "Ta", "Ta", "Ta", "Ta", "Ta", "Se", "Se", "Se", "Se", "Se", "Se", "Se", "Se", "Se", "Se", "Se", "Se", "Se", "Se", "Se", "Se", "Se", "Se", "Se", "Se", "Se", "Se", "Se", "Se", "Se", "Se", "Se", "Se", "Se", "Se", "Se", "Se", "Ta", "Ta", "Ta", "Ta", "Ta", "Ta", "Ta", "Ta", "Ta", "Ta", "Ta", "Ta", "Ta", "Ta", "Ta", "Ta", "Se", "Se", "Se", "Se", "Se", "Se", "Se", "Se", "Se", "Se", "Se", "Se", "Se", "Se", "Se", "Se"], "positions_A": [[2.291, -29.028, 21.553], [2.291, -27.16, 20.022], [2.289, -27.162, 23.25], [0.672, -26.23, 21.553], [0.677, -24.366, 20.024], [0.676, -24.363, 23.25], [-0.94, -23.428, 21.555], [-0.938, -21.562, 20.024], [-0.942, -21.561, 23.251], [7.14, -31.826, 21.556], [7.141, -29.961, 20.024], [7.14, -29.96, 23.252], [5.521, -29.029, 21.554], [5.519, -27.16, 20.034], [5.521, -27.162, 23.252], [3.904, -26.226, 21.555], [3.914, -24.358, 20.029], [3.907, -24.359, 23.251], [2.291, -23.428, 21.553], [2.29, -21.561, 20.027], [2.29, -21.562, 23.252], [0.673, -20.627, 21.555], [0.674, -18.758, 20.029], [0.673, -18.76, 23.252], [-0.945, -17.828, 21.553], [-0.941, -15.964, 20.023], [-0.942, -15.962, 23.249], [8.756, -29.03, 21.554], [8.754, -27.167, 20.025], [8.756, -27.163, 23.251], [7.138, -26.23, 21.556], [7.145, -24.367, 20.03], [7.143, -24.362, 23.252], [5.527, -23.428, 21.556], [5.527, -21.564, 20.024], [5.525, -21.562, 23.252], [3.907, -20.632, 21.556], [3.908, -18.769, 20.032], [3.907, -18.763, 23.252], [2.29, -17.828, 21.555], [2.298, -15.964, 20.024], [2.291, -15.961, 23.25], [0.674, -15.031, 21.552], [0.672, -13.166, 20.027], [0.674, -13.164, 23.25], [-0.943, -12.229, 21.555], [-0.938, -10.36, 20.035], [-0.941, -10.362, 23.252], [8.757, -23.428, 21.552], [8.755, -21.559, 20.024], [8.757, -21.562, 23.25], [7.14, -20.628, 21.553], [7.143, -18.76, 20.026], [7.14, -18.762, 23.252], [5.523, -17.83, 21.554], [5.524, -15.966, 20.024], [5.522, -15.962, 23.251], [7.28, -16.817, 16.608], [4.474, -14.637, 16.695], [1.691, -12.567, 16.665], [-1.228, -10.508, 16.57], [7.744, -13.335, 16.641], [4.799, -11.265, 16.719], [1.985, -9.044, 16.647], [-0.836, -7.024, 16.796], [8.036, -9.734, 16.647], [5.344, -7.749, 16.666], [2.409, -5.694, 16.614], [-0.48, -3.55, 16.63], [8.472, -6.298, 16.799], [5.714, -4.162, 16.582], [2.822, -2.148, 16.529], [0.016, 0.009, 16.544], [8.629, -15.269, 15.003], [5.793, -12.997, 15.043], [2.862, -10.787, 15.038], [-0.117, -8.715, 15.01], [8.67, -11.554, 15.051], [5.949, -9.778, 15.041], [3.442, -7.605, 15.062], [0.24, -5.549, 15.015], [9.182, -7.972, 15.011], [6.601, -6.096, 15.017], [3.702, -4.216, 15.076], [0.647, -1.994, 15.043], [7.939, -18.83, 15.016], [5.323, -16.314, 15.017], [2.513, -14.428, 15.019], [-0.194, -12.298, 15.04], [6.538, -14.88, 13.373], [3.666, -12.792, 13.471], [0.827, -10.671, 13.409], [9.25, -17.112, 13.373], [6.851, -11.425, 13.278], [4.072, -9.339, 13.294], [1.274, -7.25, 13.441], [9.652, -13.492, 13.43], [7.233, -7.982, 13.404], [4.501, -5.895, 13.386], [1.618, -3.791, 13.5], [10.049, -10.002, 13.437], [6.029, -18.366, 13.417], [3.233, -16.364, 13.485], [0.408, -14.26, 13.491], [8.956, -20.544, 13.425], [7.274, -16.799, 10.226], [4.445, -14.699, 10.226], [1.616, -12.599, 10.226], [-1.212, -10.499, 10.226], [7.678, -13.299, 10.226], [4.85, -11.199, 10.226], [2.021, -9.1, 10.226], [-0.808, -7.0, 10.226], [8.082, -9.8, 10.226], [5.254, -7.7, 10.226], [2.425, -5.6, 10.226], [-0.404, -3.5, 10.226], [8.487, -6.3, 10.226], [5.658, -4.2, 10.226], [2.829, -2.1, 10.226], [0.0, 0.0, 10.226], [8.487, -15.166, 8.613], [5.658, -13.066, 8.613], [2.829, -10.966, 8.613], [0.0, -8.866, 8.613], [8.891, -11.666, 8.613], [6.062, -9.566, 8.613], [3.233, -7.466, 8.613], [0.404, -5.366, 8.613], [9.295, -8.166, 8.613], [6.466, -6.066, 8.613], [3.637, -3.966, 8.613], [0.808, -1.867, 8.613], [8.082, -18.666, 8.613], [5.254, -16.566, 8.613], [2.425, -14.466, 8.613], [-0.404, -12.366, 8.613], [6.466, -14.932, 7.0], [3.637, -12.833, 7.0], [0.808, -10.733, 7.0], [9.295, -17.032, 7.0], [6.87, -11.433, 7.0], [4.041, -9.333, 7.0], [1.212, -7.233, 7.0], [9.699, -13.533, 7.0], [7.274, -7.933, 7.0], [4.445, -5.833, 7.0], [1.616, -3.733, 7.0], [10.103, -10.033, 7.0], [6.062, -18.432, 7.0], [3.233, -16.332, 7.0], [0.404, -14.233, 7.0], [8.891, -20.532, 7.0]]}, "structure_after_dft": {"cell_A": [[-1.616, -13.999, 0.0], [11.315, -8.4, 0.0], [0.0, 0.0, 30.252]], "symbols": ["W", "S", "Se", "W", "S", "Se", "W", "S", "Se", "W", "S", "Se", "W", "S", "Se", "W", "S", "Se", "W", "S", "Se", "W", "S", "Se", "W", "S", "Se", "W", "S", "Se", "W", "S", "Se", "W", "S", "Se", "W", "S", "Se", "W", "S", "Se", "W", "S", "Se", "W", "S", "Se", "W", "S", "Se", "W", "S", "Se", "W", "S", "Se", "Se", "Se", "Se", "Se", "Se", "Se", "Se", "Se", "Se", "Se", "Se", "Se", "Se", "Se", "Se", "Se", "Ta", "Ta", "Ta", "Ta", "Ta", "Ta", "Ta", "Ta", "Ta", "Ta", "Ta", "Ta", "Ta", "Ta", "Ta", "Ta", "Se", "Se", "Se", "Se", "Se", "Se", "Se", "Se", "Se", "Se", "Se", "Se", "Se", "Se", "Se", "Se", "Se", "Se", "Se", "Se", "Se", "Se", "Se", "Se", "Se", "Se", "Se", "Se", "Se", "Se", "Se", "Se", "Ta", "Ta", "Ta", "Ta", "Ta", "Ta", "Ta", "Ta", "Ta", "Ta", "Ta", "Ta", "Ta", "Ta", "Ta", "Ta", "Se", "Se", "Se", "Se", "Se", "Se", "Se", "Se", "Se", "Se", "Se", "Se", "Se", "Se", "Se", "Se"], "positions_A": [[2.324, -29.065, 21.499], [2.321, -27.194, 19.969], [2.321, -27.202, 23.202], [0.704, -26.27, 21.506], [0.708, -24.405, 19.98], [0.708, -24.406, 23.21], [-0.905, -23.466, 21.514], [-0.907, -21.6, 19.981], [-0.913, -21.6, 23.213], [7.172, -31.864, 21.508], [7.175, -29.999, 19.975], [7.168, -29.999, 23.206], [5.553, -29.068, 21.503], [5.549, -27.198, 19.981], [5.552, -27.202, 23.205], [3.936, -26.263, 21.508], [3.946, -24.39, 19.987], [3.941, -24.399, 23.21], [2.322, -23.467, 21.512], [2.31, -21.598, 19.989], [2.319, -21.601, 23.214], [0.702, -20.663, 21.516], [0.704, -18.797, 19.983], [0.703, -18.792, 23.208], [-0.915, -17.865, 21.504], [-0.911, -16.001, 19.966], [-0.91, -15.999, 23.199], [8.788, -29.069, 21.51], [8.785, -27.208, 19.976], [8.788, -27.201, 23.206], [7.171, -26.271, 21.508], [7.176, -24.406, 19.982], [7.179, -24.402, 23.206], [5.561, -23.465, 21.513], [5.554, -21.602, 19.98], [5.558, -21.6, 23.211], [3.936, -20.673, 21.514], [3.935, -18.813, 19.985], [3.939, -18.8, 23.206], [2.323, -17.866, 21.508], [2.329, -16.003, 19.971], [2.325, -15.997, 23.2], [0.707, -15.07, 21.499], [0.7, -13.203, 19.974], [0.704, -13.206, 23.202], [-0.913, -12.269, 21.507], [-0.903, -10.397, 19.992], [-0.91, -10.402, 23.209], [8.791, -23.465, 21.502], [8.783, -21.594, 19.972], [8.787, -21.6, 23.204], [7.17, -20.665, 21.507], [7.175, -18.798, 19.975], [7.17, -18.798, 23.204], [5.555, -17.868, 21.503], [5.555, -16.003, 19.967], [5.553, -16.001, 23.199], [7.291, -16.831, 16.711], [4.463, -14.65, 16.537], [1.614, -12.486, 16.567], [-1.256, -10.422, 16.621], [7.658, -13.277, 16.51], [4.809, -11.105, 16.719], [2.057, -9.03, 16.723], [-0.846, -7.051, 16.714], [7.986, -9.7, 16.688], [5.24, -7.696, 16.816], [2.394, -5.629, 16.549], [-0.499, -3.53, 16.582], [8.402, -6.288, 16.731], [5.706, -4.192, 16.597], [2.847, -2.097, 16.496], [-0.028, 0.021, 16.436], [8.522, -15.352, 14.996], [5.594, -12.792, 15.044], [2.922, -10.724, 14.977], [0.162, -8.805, 15.026], [8.681, -11.425, 15.023], [5.929, -9.442, 15.001], [3.432, -7.574, 15.015], [0.229, -5.568, 14.974], [9.058, -8.04, 14.989], [6.351, -6.256, 15.028], [3.772, -4.171, 15.026], [0.772, -2.06, 15.004], [7.966, -18.806, 15.038], [5.486, -16.556, 14.973], [2.445, -14.279, 14.964], [-0.452, -12.138, 15.003], [6.478, -14.846, 13.437], [3.628, -12.732, 13.351], [0.845, -10.678, 13.356], [9.316, -17.108, 13.431], [6.801, -11.322, 13.333], [4.054, -9.283, 13.21], [1.267, -7.231, 13.374], [9.606, -13.496, 13.463], [7.209, -7.924, 13.268], [4.454, -5.867, 13.292], [1.609, -3.8, 13.421], [10.065, -9.982, 13.425], [6.015, -18.475, 13.411], [3.25, -16.31, 13.51], [0.364, -14.209, 13.478], [8.854, -20.543, 13.37], [7.274, -16.799, 10.317], [4.445, -14.699, 10.317], [1.616, -12.599, 10.317], [-1.212, -10.499, 10.317], [7.678, -13.299, 10.317], [4.85, -11.199, 10.317], [2.021, -9.1, 10.317], [-0.808, -7.0, 10.317], [8.082, -9.8, 10.317], [5.254, -7.7, 10.317], [2.425, -5.6, 10.317], [-0.404, -3.5, 10.317], [8.487, -6.3, 10.317], [5.658, -4.2, 10.317], [2.829, -2.1, 10.317], [0.0, 0.0, 10.317], [8.487, -15.166, 8.703], [5.658, -13.066, 8.703], [2.829, -10.966, 8.703], [0.0, -8.866, 8.703], [8.891, -11.666, 8.703], [6.062, -9.566, 8.703], [3.233, -7.466, 8.703], [0.404, -5.366, 8.703], [9.295, -8.166, 8.703], [6.466, -6.066, 8.703], [3.637, -3.966, 8.703], [0.808, -1.867, 8.703], [8.082, -18.666, 8.703], [5.254, -16.566, 8.703], [2.425, -14.466, 8.703], [-0.404, -12.366, 8.703], [6.466, -14.932, 7.083], [3.637, -12.833, 7.083], [0.808, -10.733, 7.083], [9.295, -17.032, 7.083], [6.87, -11.433, 7.083], [4.041, -9.333, 7.083], [1.212, -7.233, 7.083], [9.699, -13.533, 7.083], [7.274, -7.933, 7.083], [4.445, -5.833, 7.083], [1.616, -3.733, 7.083], [10.103, -10.033, 7.083], [6.062, -18.432, 7.083], [3.233, -16.332, 7.083], [0.404, -14.233, 7.083], [8.891, -20.532, 7.083]]}}, {"contact_thickness": "2 layers", "contact_strains": [-0.0347, -0.0347], "area_A2": 117.67, "weight": 0.234, "values": {"electron_barrier_eV": 1.035, "hole_barrier_eV": 0.895, "work_function_of_slab_underside_eV": 4.832, "work_function_of_bare_top_face_eV": 5.111, "vacuum_level_change_on_adding_sheet_eV": -0.743, "rigid_work_of_separation_J_per_m2": 0.302, "spacing_between_outer_planes_A": 3.371}, "largest_force_eV_per_A": 0.029, "structure_from_learned_potential": {"cell_A": [[-3.233, 11.199, 0.0], [-8.082, -8.4, 0.0], [0.0, 0.0, 30.616]], "symbols": ["W", "S", "Se", "W", "S", "Se", "W", "S", "Se", "W", "S", "Se", "W", "S", "Se", "W", "S", "Se", "W", "S", "Se", "W", "S", "Se", "W", "S", "Se", "W", "S", "Se", "W", "S", "Se", "W", "S", "Se", "W", "S", "Se", "Se", "Se", "Se", "Se", "Se", "Se", "Se", "Se", "Se", "Se", "Se", "Se", "Ta", "Ta", "Ta", "Ta", "Ta", "Ta", "Ta", "Ta", "Ta", "Ta", "Ta", "Ta", "Se", "Se", "Se", "Se", "Se", "Se", "Se", "Se", "Se", "Se", "Se", "Se", "Se", "Se", "Se", "Se", "Se", "Se", "Se", "Se", "Se", "Se", "Se", "Se", "Ta", "Ta", "Ta", "Ta", "Ta", "Ta", "Ta", "Ta", "Ta", "Ta", "Ta", "Ta", "Se", "Se", "Se", "Se", "Se", "Se", "Se", "Se", "Se", "Se", "Se", "Se"], "positions_A": [[-9.701, 3.706, 21.919], [-9.694, 5.57, 20.388], [-9.699, 5.575, 23.613], [-11.315, 6.509, 21.916], [-11.316, 8.372, 20.384], [-11.32, 8.376, 23.611], [-12.939, 9.306, 21.912], [-12.943, 11.17, 20.387], [-12.938, 11.17, 23.613], [-8.086, 6.509, 21.914], [-8.085, 8.378, 20.386], [-8.089, 8.376, 23.612], [-9.705, 9.309, 21.914], [-9.705, 11.173, 20.384], [-9.704, 11.175, 23.612], [-11.323, 12.103, 21.916], [-11.32, 13.965, 20.392], [-11.318, 13.971, 23.613], [-6.475, 9.313, 21.918], [-6.469, 11.181, 20.389], [-6.473, 11.18, 23.615], [-8.089, 12.11, 21.913], [-8.083, 13.975, 20.382], [-8.086, 13.976, 23.609], [-9.704, 14.906, 21.913], [-9.703, 16.771, 20.384], [-9.704, 16.773, 23.611], [-3.241, 9.306, 21.92], [-3.236, 11.173, 20.399], [-3.237, 11.175, 23.616], [-4.854, 12.111, 21.919], [-4.844, 13.978, 20.391], [-4.852, 13.979, 23.612], [-6.47, 14.909, 21.912], [-6.473, 16.776, 20.384], [-6.472, 16.774, 23.609], [-8.091, 17.708, 21.914], [-8.095, 19.579, 20.395], [-8.091, 19.574, 23.614], [0.002, 0.014, 16.876], [-1.692, 5.578, 17.098], [-2.504, 2.357, 17.054], [-3.221, -0.952, 16.906], [-4.029, -4.236, 17.115], [-4.082, 7.896, 17.077], [-4.882, 4.696, 17.1], [-5.64, 1.38, 16.946], [-6.533, -1.916, 17.02], [-7.331, -5.091, 16.98], [-8.096, 3.769, 17.033], [-8.893, 0.478, 16.89], [-1.896, 0.666, 15.303], [-3.571, 6.029, 15.313], [-4.352, 3.003, 15.315], [-5.168, -0.685, 15.329], [-5.779, -3.792, 15.345], [-2.703, -3.009, 15.308], [-6.681, 5.164, 15.306], [-7.428, 2.046, 15.308], [-8.511, -1.578, 15.328], [-1.27, 3.792, 15.302], [-6.627, -6.824, 15.309], [-2.826, 9.146, 15.318], [-1.39, -1.385, 13.69], [-3.001, 4.225, 13.513], [-3.825, 0.936, 13.721], [-4.552, -2.367, 13.572], [-5.351, -5.574, 13.548], [-5.379, 6.506, 13.522], [-6.181, 3.297, 13.531], [-7.042, -0.018, 13.742], [-7.805, -3.307, 13.662], [-0.518, 1.913, 13.626], [-9.448, 2.337, 13.74], [-2.171, 7.441, 13.579], [0.0, 0.0, 10.39], [-1.616, 5.6, 10.39], [-2.425, 2.333, 10.39], [-3.233, -0.933, 10.39], [-4.041, -4.2, 10.39], [-4.041, 7.933, 10.39], [-4.85, 4.666, 10.39], [-5.658, 1.4, 10.39], [-6.466, -1.867, 10.39], [-7.274, -5.133, 10.39], [-8.082, 3.733, 10.39], [-8.891, 0.467, 10.39], [-1.886, 0.467, 8.699], [-3.502, 6.066, 8.699], [-4.311, 2.8, 8.699], [-5.119, -0.467, 8.699], [-5.927, -3.733, 8.699], [-2.694, -2.8, 8.699], [-6.735, 5.133, 8.699], [-7.544, 1.867, 8.699], [-8.352, -1.4, 8.699], [-1.078, 3.733, 8.699], [-6.735, -7.0, 8.699], [-2.694, 9.333, 8.699], [-1.347, -1.4, 7.0], [-2.964, 4.2, 7.0], [-3.772, 0.933, 7.0], [-4.58, -2.333, 7.0], [-5.388, -5.6, 7.0], [-5.388, 6.533, 7.0], [-6.197, 3.266, 7.0], [-7.005, 0.0, 7.0], [-7.813, -3.266, 7.0], [-0.539, 1.867, 7.0], [-9.43, 2.333, 7.0], [-2.155, 7.466, 7.0]]}, "structure_after_dft": {"cell_A": [[-3.233, 11.199, 0.0], [-8.082, -8.4, 0.0], [0.0, 0.0, 30.616]], "symbols": ["W", "S", "Se", "W", "S", "Se", "W", "S", "Se", "W", "S", "Se", "W", "S", "Se", "W", "S", "Se", "W", "S", "Se", "W", "S", "Se", "W", "S", "Se", "W", "S", "Se", "W", "S", "Se", "W", "S", "Se", "W", "S", "Se", "Se", "Se", "Se", "Se", "Se", "Se", "Se", "Se", "Se", "Se", "Se", "Se", "Ta", "Ta", "Ta", "Ta", "Ta", "Ta", "Ta", "Ta", "Ta", "Ta", "Ta", "Ta", "Se", "Se", "Se", "Se", "Se", "Se", "Se", "Se", "Se", "Se", "Se", "Se", "Se", "Se", "Se", "Se", "Se", "Se", "Se", "Se", "Se", "Se", "Se", "Se", "Ta", "Ta", "Ta", "Ta", "Ta", "Ta", "Ta", "Ta", "Ta", "Ta", "Ta", "Ta", "Se", "Se", "Se", "Se", "Se", "Se", "Se", "Se", "Se", "Se", "Se", "Se"], "positions_A": [[-9.705, 3.713, 21.868], [-9.7, 5.577, 20.335], [-9.702, 5.581, 23.565], [-11.317, 6.516, 21.867], [-11.323, 8.379, 20.33], [-11.325, 8.383, 23.562], [-12.943, 9.312, 21.862], [-12.95, 11.178, 20.334], [-12.943, 11.176, 23.564], [-8.089, 6.516, 21.864], [-8.092, 8.387, 20.332], [-8.095, 8.382, 23.564], [-9.71, 9.316, 21.863], [-9.711, 11.179, 20.328], [-9.709, 11.181, 23.561], [-11.328, 12.108, 21.864], [-11.326, 13.972, 20.337], [-11.322, 13.976, 23.563], [-6.48, 9.32, 21.87], [-6.474, 11.188, 20.337], [-6.479, 11.187, 23.566], [-8.094, 12.116, 21.862], [-8.09, 13.98, 20.328], [-8.09, 13.982, 23.56], [-9.707, 14.911, 21.863], [-9.71, 16.777, 20.335], [-9.708, 16.779, 23.562], [-3.246, 9.313, 21.871], [-3.243, 11.18, 20.346], [-3.241, 11.181, 23.569], [-4.858, 12.117, 21.87], [-4.845, 13.984, 20.344], [-4.857, 13.986, 23.564], [-6.474, 14.915, 21.86], [-6.479, 16.784, 20.332], [-6.478, 16.78, 23.56], [-8.096, 17.715, 21.864], [-8.103, 19.589, 20.345], [-8.097, 19.58, 23.567], [-0.012, 0.028, 16.829], [-1.728, 5.574, 17.034], [-2.523, 2.357, 17.069], [-3.199, -0.981, 16.864], [-4.025, -4.268, 17.121], [-4.088, 7.863, 17.037], [-4.897, 4.67, 17.122], [-5.609, 1.348, 16.908], [-6.514, -1.931, 16.967], [-7.345, -5.07, 16.894], [-8.086, 3.75, 16.94], [-8.906, 0.465, 16.788], [-1.957, 0.717, 15.279], [-3.656, 5.987, 15.251], [-4.329, 3.025, 15.268], [-5.1, -0.741, 15.275], [-5.688, -3.79, 15.309], [-2.72, -3.054, 15.259], [-6.609, 5.173, 15.267], [-7.356, 1.966, 15.277], [-8.493, -1.608, 15.286], [-1.361, 3.769, 15.241], [-6.649, -6.805, 15.269], [-2.927, 9.214, 15.271], [-1.438, -1.373, 13.64], [-3.011, 4.232, 13.417], [-3.845, 0.944, 13.677], [-4.548, -2.382, 13.482], [-5.327, -5.595, 13.527], [-5.378, 6.508, 13.415], [-6.186, 3.293, 13.495], [-7.035, -0.049, 13.712], [-7.798, -3.346, 13.666], [-0.54, 1.907, 13.593], [-9.454, 2.321, 13.761], [-2.188, 7.439, 13.6], [0.0, 0.0, 10.483], [-1.616, 5.6, 10.483], [-2.425, 2.333, 10.483], [-3.233, -0.933, 10.483], [-4.041, -4.2, 10.483], [-4.041, 7.933, 10.483], [-4.85, 4.666, 10.483], [-5.658, 1.4, 10.483], [-6.466, -1.867, 10.483], [-7.274, -5.133, 10.483], [-8.082, 3.733, 10.483], [-8.891, 0.467, 10.483], [-1.886, 0.467, 8.802], [-3.502, 6.066, 8.802], [-4.311, 2.8, 8.802], [-5.119, -0.467, 8.802], [-5.927, -3.733, 8.802], [-2.694, -2.8, 8.802], [-6.735, 5.133, 8.802], [-7.544, 1.867, 8.802], [-8.352, -1.4, 8.802], [-1.078, 3.733, 8.802], [-6.735, -7.0, 8.802], [-2.694, 9.333, 8.802], [-1.347, -1.4, 7.109], [-2.964, 4.2, 7.109], [-3.772, 0.933, 7.109], [-4.58, -2.333, 7.109], [-5.388, -5.6, 7.109], [-5.388, 6.533, 7.109], [-6.197, 3.266, 7.109], [-7.005, 0.0, 7.109], [-7.813, -3.266, 7.109], [-0.539, 1.867, 7.109], [-9.43, 2.333, 7.109], [-2.155, 7.466, 7.109]]}}], "notes_on_the_results": {"notes": ["in the first cell, the contact's top layer has distorted, by up to 0.30 Å, as in a charge density wave that fits this cell or by the sheet's pull, while the slab's bottom was held flat, so the barriers include any change that this makes in the contact", "in the second cell, the contact's top layer has distorted, by up to 0.27 Å, as in a charge density wave that fits this cell or by the sheet's pull, while the slab's bottom was held flat, so the barriers include any change that this makes in the contact", "the sheet is polar, so its ionisation energy and affinity are those of the side that faces the contact; on the free sheet's far side the vacuum level differs from that side's by −0.71 eV, in r²SCAN+rVV10"]}, "run_times": ["starting structure from the learned potential PET-MAD, 2 runs (111 to 153 atoms): 78 to 149 s each on 16 vCPUs (AMD EPYC).", "r²SCAN+rVV10 relaxation in our DFT code, 2 runs (111 to 153 atoms): 1,918 to 5,583 s each on 60 vCPUs (AMD EPYC, Intel Xeon).", "r²SCAN+rVV10 single point in our DFT code, 2 runs (111 to 153 atoms): 170 to 311 s each on 60 vCPUs (Intel Xeon).", "r²SCAN+rVV10 single points on the whole and its two parts in our DFT code, 2 runs (111 to 153 atoms): 258 to 853 s each on 60 vCPUs (Intel Xeon).", "single point in r²SCAN+rVV10, in our DFT code (96 atoms): 189 s on 32 vCPUs (Intel Xeon).", "single point in r²SCAN+rVV10, in our DFT code (72 atoms): 142 s on 16 vCPUs (Intel Xeon)."]}